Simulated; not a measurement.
{"formula": "SrBi2Te4", "space_group": "R-3m", "property": "dielectric response", "method": {"name": "r²SCAN perturbation theory for the field, and r²SCAN+rVV10 finite displacements for the vibrations, at 0 K", "program": "dft", "known_error": "In our tests of r²SCAN on salts of Pb or Bi, without spin–orbit coupling, the static permittivity was typically 17% from the measured one and up to 68% (12 crystals), and the electronic permittivity was typically 26% too low where it was over 10 (6 crystals)."}, "notes": ["The indices and the reflectance, at normal incidence, hold well below the gap and above the vibrations, and the polarisability is by Clausius and Mossotti's relation. A single permittivity is a mean over directions, and the single index and the reflectance follow from the mean electronic permittivity. The principal indices are listed lowest first, and the birefringence is their spread.", "Tensors have x along a and y in the plane of a and b, and a Born tensor is that of the atom at its site's listed position, with a row for each direction of the field. An element's sites are numbered in the structure's order.", "The listed frequencies are harmonic, at Γ and transverse, with each degenerate set given once. Stability away from Γ wasn't calculated.", "The remaining notes are on the crystal's structure and ground state.", "Without spin–orbit coupling, the gap in r²SCAN+rVV10 of a compound of Pb, Bi or Po can be far wider than the real one, as it is in PbTe and Bi₂Te₃.", "With spin–orbit coupling a gap in r²SCAN+rVV10 is usually too narrow, so it needn't be nearer the real one than the gap without."], "caution": "Some of these results are doubtful; see the notes after them.", "structure": {"cell": {"a": 4.482, "c": 43.178}, "sites": [["Sr", "3a", 0, 0, 0], ["Bi", "6c", 0, 0, 0.4273], ["Te", "6c", 0, 0, 0.1322], ["Te", "6c", 0, 0, 0.2864]], "relaxed_in": "r²SCAN+rVV10", "starting_structure": "a calculated one, made by putting other elements into a structure from the Materials Project or the Crystallography Open Database and relaxing it with the learned potential PET-OMat"}, "values": {"static_permittivity": 36.0, "electronic_permittivity": 13.7, "ionic_permittivity": 22.3, "refractive_index": 3.7, "principal_refractive_indices": [3.22, 3.914, 3.914], "birefringence": 0.694, "reflectance_below_the_gap": 0.33, "electronic_polarisability_Å3_per_formula_unit": 48.3, "static_permittivity_tensor": [[46.2, 0, 0], [0, 46.2, 0], [0, 0, 15.5]], "electronic_permittivity_tensor": [[15.3, 0, 0], [0, 15.3, 0], [0, 0, 10.4]], "born_charges_e": [{"site": "Sr", "mean": 2.77, "tensor": [[2.11, 0, 0], [0, 2.11, 0], [0, 0, 4.07]]}, {"site": "Bi", "mean": 4.82, "tensor": [[6.16, 0, 0], [0, 6.16, 0], [0, 0, 2.13]]}, {"site": "Te1", "mean": -2.35, "tensor": [[-3.29, 0, 0], [0, -3.29, 0], [0, 0, -0.48]]}, {"site": "Te2", "mean": -3.85, "tensor": [[-3.93, 0, 0], [0, -3.93, 0], [0, 0, -3.69]]}], "infrared_active_frequencies_cm-1": [52, 87, 98, 119, 136, 149], "permittivity_that_each_adds": [13.5, 0.36, 6.13, 0.91, 0.82, 0.52], "other_optical_frequencies_cm-1": [27, 44, 84, 108, 117, 145], "highest_polar_longitudinal_frequency_cm-1": 169}, "ground_state": {"method": "r²SCAN+rVV10", "program": "dft", "energy_above_hull_meV_per_atom": 39, "magnetic_order": "none"}, "notes_on_the_results": {"notes": ["The least direct gap is only 0.91 eV in r²SCAN+rVV10, whose gaps are usually too narrow, and spin–orbit coupling is left out, so the electronic permittivity and the figures that follow from it may be far off.", "Of the 22.3 that the ions add to the mean permittivity, 13.5 comes from the vibration at 52 cm⁻¹ (kinetic energy 39% Te, 38% Bi and 23% Sr) and 6.13 from that at 98 cm⁻¹ (67% Te, 20% Bi and 13% Sr). The polar vibrations' mean frequency, weighted by what each adds and taken over inverse squares, is 61 cm⁻¹.", "The lowest optical vibration's kinetic energy is 69% Bi and 31% Te, and the highest one's 62% Sr, 26% Te and 12% Bi.", "Spin–orbit coupling closes the gap in r²SCAN+rVV10, so these values, which leave it out, may be far off.", "The structure's symmetry forbids piezoelectricity."]}, "run_times": {"this_property": ["r²SCAN+rVV10 finite-difference Γ-point phonons with their ground state (7 atoms, 98 k-points): 3.0 min on 4 vCPUs (Intel Xeon Platinum 8259CL).", "r²SCAN DFPT permittivity and Born charges with their ground state (7 atoms, 98 k-points, 392-point k-mesh for the density and further k-points of its own for the field's response): 3.9 min on 4 vCPUs (Intel Xeon 6975P-C).", "Together these used 28 vCPU-minutes."]}}